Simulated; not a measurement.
{"what": "the Si 2p and O 1s XPS lines at a defect", "defect": "a vacancy of O", "passivant": "H", "place": "0.8 Å into the Si from interface 1, Si(001) under SiO₂", "stack": "SiO₂ on Si(001) (model 2)", "model": "The clean cell has 257 atoms and is 12.2 × 12.2 Å in the plane. It repeats 18 Å of Si and 12 Å of amorphous SiO₂, with no vacuum. In the plane the Si has r²SCAN's lattice constant (a = 5.444 Å). The film is one small, fully bonded network of about 2.2 g/cm³, which stands in for the glass. The channel's atoms with one, two and three bonds to O number 5, 4 and 3 at interface 1, and 3, 4 and 5 at interface 2. The cell is one of 48 networks that were annealed by switching bonds under a model of springs, with six H atoms on chosen sorts of site. The learned potential PET-MAD relaxed the lowest, and r²SCAN chose among eight for a low energy, a clean gap, a small field in the channel and a usual density. The cell was aged until 47 anneals and pushes with PET-MAD proposed nothing that r²SCAN put 0.01 eV lower. r²SCAN then relaxed its atoms and its period. A real interface has many local structures, and this is only one.", "method": "XPS binding energies by ΔSCF in VASP 6.6.1, with plane waves to 420 eV and PAW potentials, in the screened hybrid HSE06, the meta-GGA r²SCAN and the GGA PBEsol, each self-consistent. A binding energy is the total energy with one core electron taken from one atom, less the ground state's, with the atoms held. The valence electrons relax about the hole. The hole is spherical and has no spin, and the other core electrons are frozen, so there are no multiplets, spin–orbit splittings, satellites or widths. The structures were relaxed beforehand in our DFT code's HSE06. The runs have the one k-point (¼, ¼, ¼). The electron leaves the cell, and the hole's periodic images are removed by this study's own solution of Komsa and Pasquarello's model, with the layers' calculated optical permittivities. That leaves a lone hole at its nearest interface, with the thick layer on each side going on for ever, and with any layer of under 8.5 Å between them as it is. No layer has free carriers. The defect has the lowest form that a search found near its site, from starts that were built by rule or proposed by learned potentials. It's named as it was built, and its bonds show what it became. Only a few of the added and near atoms have a hole. Most near ones were picked for a bond to an added atom or for the largest change of their potential in our DFT code, so they aren't typical. Each charge has the spin that a search for lower electronic states found in our DFT code, and keeps it with the hole. Of the charges that stayed at the defect, those given are up to three that HSE06 has lowest as the Fermi level crosses the gap of Si, with the one at its top, and the neutral one of a bare O vacancy. None under −4 was tried, and those over +4 only for some impurities and added protons. The defect's own images are removed by that model too, with static permittivities, and its cell is lined up with the clean stack at the far atoms. The PAW files are H, O and Si_GW. VASP's warning from BRMIX comes once, as a charged cell's run starts from neutral atoms' densities, and is harmless there. Where mixing didn't settle, a run went on by direct minimisation, and any error from FEXCP is that first try's.", "known_errors": "Against measurements, this study's HSE06 values (r²SCAN's at metals) were off on average by 0.32 eV (28.4%) in 55 shifts of atoms at interfaces or defects (with the right sign in 50 of the 51 of 0.3 eV or more), 0.33 eV (12.1%) in 16 shifts between layers (with the right sign in 16 of the 16 of 0.3 eV or more) and 0.42 eV (42% of a typical shift of 1 eV) in 38 lines counted from another element's or from a metal's Fermi level. Our marks are 25% with nine right signs in ten for each of the first two groups, and 0.5 eV for the third. By those, the first misses. Without GeO₂'s values, whose miss led us to change Ge's PAW file, the first group was 0.29 eV (26.6%) off, and the first misses. 49 more measured values have no calculated one. A measured peak's assignment to a bonding is itself often inferred, and some were measured on another shell, as Ga's and Ge's 3d. Of the shifts in the first two groups, Si's 36 were 0.20 eV (10.8%) off; O's 12 were 0.50 eV (32.1%) off. As a test of the frozen core, HSE06's shifts between gas molecules were set against all-electron ΔSCF in PySCF: Si 2p was, on average over 5 shifts, 0.26 eV (12%) too large; O 1s was, on average over 15 shifts, 0.02 eV (1%) off. In r²SCAN, a cell of twice the area moved six shifts in three clean stacks by up to 0.04 eV (4% of a shift of 1 eV), and a 4 × 4 mesh of k-points by up to 0.01. A shift between two layers includes this model's interface dipole. Its error can only be judged from the band offsets, which have the functional's own error too. In our DFT code's HSE06 its barrier for holes from Si into amorphous SiO₂, as a mean over its interfaces, is 0.73 eV (16%) under the median of 4 laboratories' measurements. Over this study's defects the size checks average 0.02, 0.03 and 0.07 eV at charges 0, ±1 and ±2 (about 9, 3 and 6% of the initial-state changes), though far-reaching forms have none. At ±3 and ±4, where few have one, the correction for the defect's images averages 0.4 eV (25%). No higher charge has one, so those are the least sure. ", "notes": ["With the defect in charge 0, the passivant has left the defect's own atoms, and bonds to Si120.", "With the defect in charge −1, the passivant has left the defect's own atoms, and bonds to Si120.", "An unpaired electron splits the lines of the atoms that it lies on, and the values are of the mean.", "No value is given where it wasn't run, as r²SCAN's hole had drawn electrons into an empty level. That is so in HSE06 for Si5 in charge +1.", "No value is given where the hole pulls an empty level under the filled ones, and draws electrons into it, which sudden photoemission need not do. That is so in r²SCAN and PBEsol for Si5 in charge +1."], "conventions": "A shift is positive where the binding energy is higher, and counts from a layer's mean line in the clean stack: Si 2p from that of the Si and O 1s from that of the amorphous SiO₂. A mean line is that of the layer's regular inner atoms, with their mean initial state and the mean screening of up to three of them. A shift's initial-state part is that of the core's Kohn–Sham level in the ground state, and its final-state part is the rest, which comes from how the hole is screened. Each binding energy is calculated as a difference from the same line in a gas, and put on an absolute scale by the measured Si 2p at 107.3 eV in SiH₄ (as given in Ozaki, arXiv:1607.05544, 2016) and O 1s at 539.9 eV in H₂O (as given in Huang, J. Chem. Theory Comput., 20, 7990, 2024). A shift uses no measured value. The valence edge of Si is its bulk's, at the layer's middle in the clean stack, in each functional's own bands, and a crystal's includes spin–orbit coupling. Its distance from this cell's last filled level is our DFT code's, with r²SCAN's for PBEsol. A measurement from the Fermi level is higher by that level's height over the edge. An IAO charge is an atom's charge in our DFT code's intrinsic atomic orbitals, in HSE06, without the hole. Atoms keep their numbers in the clean stack. A depth counts from the plane that divides two layers, which an interface's own atoms can lie on either side of. Both interfaces are Si(001) under SiO₂. Added atoms follow the last. A change is an atom's binding energy with the defect, less its own in the clean stack. Places in Å count from the defect's centre, with z across the layers.", "mean_lines_of_the_clean_stack": [{"line": "Si 2p", "layer": "Si", "inner_atoms": 90, "of_which_a_hole_counts_in_the_mean": 1, "shift_eV": "the zero", "Si 2p binding energy from the valence edge of Si, eV": {"HSE06": 99.14, "r²SCAN": 99.29, "PBEsol": 99.61}, "standard_deviation_of_their_initial_state_shifts_in_PBEsol_eV": 0.09, "slope_of_the_layer's_initial_state_shifts_along_z_in_PBEsol_eV_per_nm": -0.01, "part of the line that is screening by the other layers, in the continuum model, eV": 0.02}, {"line": "Si 2p", "layer": "amorphous SiO₂", "inner_atoms": 15, "of_which_a_hole_counts_in_the_mean": 3, "shift_eV": {"HSE06": 4.08, "r²SCAN": 4.19, "PBEsol": 3.8}, "Si 2p binding energy from the valence edge of Si, eV": {"HSE06": 103.22, "r²SCAN": 103.48, "PBEsol": 103.42}, "standard_deviation_of_their_initial_state_shifts_in_PBEsol_eV": 0.16, "slope_of_the_layer's_initial_state_shifts_along_z_in_PBEsol_eV_per_nm": 0.08, "part of the line that is screening by the other layers, in the continuum model, eV": -0.25}, {"line": "O 1s", "layer": "amorphous SiO₂", "inner_atoms": 32, "of_which_a_hole_counts_in_the_mean": 3, "shift_eV": "the zero", "O 1s binding energy from the valence edge of Si, eV": {"HSE06": 532.24, "r²SCAN": 532.57, "PBEsol": 532.74}, "standard_deviation_of_their_initial_state_shifts_in_PBEsol_eV": 0.11, "slope_of_the_layer's_initial_state_shifts_along_z_in_PBEsol_eV_per_nm": 0.08, "part of the line that is screening by the other layers, in the continuum model, eV": -0.23}], "the_same_atoms_in_the_clean_stack": [{"atom": "Si120", "place": "2.6 Å into the Si from interface 1", "bonds_angstrom": {"O256": 1.694, "Si109": 2.358, "Si107": 2.373, "Si5": 2.438}, "iao_charge": 0.48, "Si 2p shift, eV": {"HSE06": 1.04, "r²SCAN": 1.03, "PBEsol": 0.9}, "parts_of_PBEsol's_shift_eV": {"initial_state": 0.67, "final_state": 0.23}}, {"atom": "Si5", "place": "1.3 Å into the Si from interface 1", "bonds_angstrom": {"O226": 1.615, "O238": 1.634, "Si111": 2.421, "Si120": 2.438}, "iao_charge": 1.03, "Si 2p shift, eV": {"HSE06": 1.71, "r²SCAN": 1.74, "PBEsol": 1.54}, "parts_of_PBEsol's_shift_eV": {"initial_state": 0.9, "final_state": 0.64}}, {"atom": "Si128", "place": "1.5 Å into the Si from interface 1", "bonds_angstrom": {"O238": 1.649, "Si131": 2.311, "Si119": 2.331, "Si114": 2.358}, "iao_charge": 0.49, "Si 2p shift, eV": {"HSE06": 0.62, "r²SCAN": 0.64, "PBEsol": 0.55}, "parts_of_PBEsol's_shift_eV": {"initial_state": 0.18, "final_state": 0.37}}, {"atom": "O226", "place": "0.1 Å into the amorphous SiO₂ from interface 1", "bonds_angstrom": {"Si153": 1.596, "Si5": 1.615}, "bond_angles_degrees": [143], "iao_charge": -0.92, "O 1s shift, eV": {"HSE06": -0.86, "r²SCAN": -0.86, "PBEsol": -0.85}, "parts_of_PBEsol's_shift_eV": {"initial_state": -0.08, "final_state": -0.77}}], "with_the_defect": [{"charge": "+1", "net_spin_moment_mu_B": 0, "Fermi levels at which our DFT code's HSE06 has it lowest of the charges that stayed at the defect, in eV over the valence edge of Si where that layer comes nearest, in a gap of 1.13 eV": [0.0], "place": "1.3 Å into the Si from interface 1", "new_bonds_angstrom": {"Si5–Si128": 2.39, "Si5–H258": 1.67, "Si120–H258": 1.65}, "broken_bonds_angstrom": {"Si5–Si120": 3.26}, "atoms_with_a_hole": [{"atom": "Si120", "which": "bonded to the added H", "place": "2.8 Å into the Si from interface 1", "bonds_angstrom": {"O256": 1.644, "H258": 1.654, "Si109": 2.334, "Si107": 2.353}, "iao_charge": 0.78, "Si 2p shift, eV": {"HSE06": 2.19, "r²SCAN": 2.01, "PBEsol": 1.72}, "parts_of_PBEsol's_shift_eV": {"initial_state": 1.59, "final_state": 0.13}, "change_eV": {"HSE06": 1.15, "r²SCAN": 0.98, "PBEsol": 0.82}, "parts_of_PBEsol's_change_eV": {"initial_state": 0.93, "final_state": -0.11}}, {"atom": "Si5", "which": "bonded to the added H", "place": "1.2 Å into the Si from interface 1", "bonds_angstrom": {"O226": 1.613, "H258": 1.672, "Si111": 2.375, "Si128": 2.393}, "iao_charge": 0.81}, {"atom": "Si128", "which": "2.3 Å from the defect's centre", "place": "1.5 Å into the Si from interface 1", "bonds_angstrom": {"Si131": 2.338, "Si119": 2.356, "Si114": 2.365, "Si5": 2.393}, "iao_charge": -0.15, "Si 2p shift, eV": {"HSE06": 0.45, "PBEsol": 0.34}, "parts_of_PBEsol's_shift_eV": {"initial_state": 0.31, "final_state": 0.03}, "change_eV": {"HSE06": -0.17, "r²SCAN": -0.23, "PBEsol": -0.21}, "parts_of_PBEsol's_change_eV": {"initial_state": 0.13, "final_state": -0.34}}, {"atom": "O226", "which": "1.9 Å from the defect's centre", "place": "0.3 Å into the amorphous SiO₂ from interface 1", "bonds_angstrom": {"Si5": 1.613, "Si153": 1.627}, "bond_angles_degrees": [140], "iao_charge": -0.89, "O 1s shift, eV": {"HSE06": -0.12, "r²SCAN": -0.18, "PBEsol": -0.26}, "parts_of_PBEsol's_shift_eV": {"initial_state": 0.79, "final_state": -1.05}, "change_eV": {"HSE06": 0.74, "r²SCAN": 0.68, "PBEsol": 0.59}, "parts_of_PBEsol's_change_eV": {"initial_state": 0.87, "final_state": -0.28}}], "near_atoms_angstrom": {"Si5": [0.73, 0.49, 0.12], "H258": [-0.84, 0.63, -0.44], "O226": [0.27, 0.95, 1.59], "Si128": [1.46, -1.77, -0.16], "Si120": [-2.09, 0.6, -1.53], "Si111": [2.16, 1.9, -1.14], "Si119": [-0.32, -2.82, -1.29], "Si109": [-1.04, -1.11, -2.73], "Si153": [-0.76, 1.99, 2.31], "O215": [-2.27, 1.43, 2.13], "O256": [-3.5, 0.17, -0.81], "O211": [-0.68, 3.44, 1.61], "Si102": [2.7, 0.28, -2.77], "Si114": [3.41, -1.48, -1.46], "Si91": [0.83, -0.39, -4.0], "Si131": [2.32, -3.29, 1.4], "Si107": [-2.18, 2.76, -2.46], "O191": [1.41, -3.44, 2.71], "O221": [3.77, -2.73, 1.89]}, "PBEsol's initial-state changes of the near atoms' lines, with no hole, eV": {"O226 1s": 0.87, "Si128 2p": 0.13, "Si120 2p": 0.93, "Si111 2p": 0.53, "Si119 2p": 0.59, "Si109 2p": 0.43, "Si153 2p": 0.6, "O215 1s": 0.46, "O256 1s": 0.61, "O211 1s": 0.43, "Si102 2p": 0.37, "Si114 2p": 0.44, "Si91 2p": 0.37, "Si131 2p": 0.55, "Si107 2p": 0.45, "O191 1s": 0.32, "O221 1s": 0.37}}, {"charge": "0", "net_spin_moment_mu_B": 1, "hirshfeld_spins_in_dft's_HSE06": {"Si115": 0.53}, "place": "1.1 Å into the Si from interface 1", "new_bonds_angstrom": {"Si5–Si128": 2.39, "Si107–O256": 1.64, "Si120–H258": 1.49}, "broken_bonds_angstrom": {"Si107–Si120": 3.12, "Si115–O256": 3.81}, "atoms_with_a_hole": [{"atom": "Si120", "which": "bonded to the added H", "place": "2.3 Å into the Si from interface 1", "bonds_angstrom": {"H258": 1.491, "O256": 1.632, "Si109": 2.285, "Si5": 2.319}, "iao_charge": 0.61, "Si 2p shift, eV": {"HSE06": 0.69, "r²SCAN": 0.74, "PBEsol": 0.59}, "parts_of_PBEsol's_shift_eV": {"initial_state": 0.03, "final_state": 0.56}, "change_eV": {"HSE06": -0.35, "r²SCAN": -0.29, "PBEsol": -0.31}, "parts_of_PBEsol's_change_eV": {"initial_state": -0.63, "final_state": 0.32}}, {"atom": "Si5", "which": "1.7 Å from the defect's centre", "place": "1.2 Å into the Si from interface 1", "bonds_angstrom": {"O226": 1.645, "Si120": 2.319, "Si111": 2.383, "Si128": 2.388}, "iao_charge": 0.55, "Si 2p shift, eV": {"HSE06": 0.9, "r²SCAN": 0.92, "PBEsol": 0.8}, "parts_of_PBEsol's_shift_eV": {"initial_state": 0.46, "final_state": 0.34}, "change_eV": {"HSE06": -0.82, "r²SCAN": -0.83, "PBEsol": -0.74}, "parts_of_PBEsol's_change_eV": {"initial_state": -0.44, "final_state": -0.3}}, {"atom": "Si128", "which": "2.5 Å from the defect's centre", "place": "1.4 Å into the Si from interface 1", "bonds_angstrom": {"Si131": 2.324, "Si114": 2.326, "Si119": 2.349, "Si5": 2.388}, "iao_charge": -0.14, "Si 2p shift, eV": {"HSE06": -0.21, "r²SCAN": -0.21, "PBEsol": -0.21}, "parts_of_PBEsol's_shift_eV": {"initial_state": -0.3, "final_state": 0.09}, "change_eV": {"HSE06": -0.83, "r²SCAN": -0.85, "PBEsol": -0.76}, "parts_of_PBEsol's_change_eV": {"initial_state": -0.48, "final_state": -0.28}}, {"atom": "O226", "which": "2.4 Å from the defect's centre", "place": "0.3 Å into the amorphous SiO₂ from interface 1", "bonds_angstrom": {"Si153": 1.611, "Si5": 1.645}, "bond_angles_degrees": [138], "iao_charge": -0.9, "O 1s shift, eV": {"HSE06": -0.93, "r²SCAN": -0.94, "PBEsol": -0.93}, "parts_of_PBEsol's_shift_eV": {"initial_state": 0.04, "final_state": -0.97}, "change_eV": {"HSE06": -0.07, "r²SCAN": -0.08, "PBEsol": -0.08}, "parts_of_PBEsol's_change_eV": {"initial_state": 0.12, "final_state": -0.2}}], "near_atoms_angstrom": {"Si120": [-0.66, 0.79, -1.17], "H258": [-1.59, 0.05, -0.27], "Si5": [1.39, 1.02, -0.11], "O226": [1.05, 1.56, 1.41], "Si128": [2.2, -1.22, -0.3], "Si119": [0.49, -2.3, -1.49], "Si109": [-0.18, -0.58, -2.93], "O256": [-1.32, 2.26, -1.48], "O183": [-1.34, -2.58, 1.36], "O215": [-1.51, 2.05, 1.98], "Si153": [0.02, 2.58, 2.11], "Si166": [-1.16, -3.29, -0.12], "Si111": [2.9, 2.43, -1.3], "Si131": [3.09, -2.75, 1.21], "O191": [2.15, -2.91, 2.51], "Si133": [-3.07, 2.55, 2.01], "Si114": [4.06, -0.96, -1.66], "Si115": [-4.54, 0.22, -1.52], "O234": [-4.09, 1.28, 2.2]}, "PBEsol's initial-state changes of the near atoms' lines, with no hole, eV": {"Si120 2p": -0.63, "Si5 2p": -0.44, "O226 1s": 0.12, "Si128 2p": -0.48, "Si119 2p": 0.07, "Si109 2p": -0.21, "O256 1s": -0.26, "O183 1s": -0.01, "O215 1s": 0.03, "Si153 2p": 0.11, "Si166 2p": -0.03, "Si111 2p": -0.02, "Si131 2p": 0.18, "O191 1s": 0.0, "Si133 2p": 0.04, "Si114 2p": -0.06, "Si115 2p": -0.87, "O234 1s": 0.01}}, {"charge": "−1", "net_spin_moment_mu_B": 0, "place": "1.1 Å into the Si from interface 1", "new_bonds_angstrom": {"Si5–Si128": 2.38, "Si107–O256": 1.64, "Si120–H258": 1.49}, "broken_bonds_angstrom": {"Si107–Si120": 3.11, "Si115–O256": 3.57}, "atoms_with_a_hole": [{"atom": "Si120", "which": "bonded to the added H", "place": "2.3 Å into the Si from interface 1", "bonds_angstrom": {"H258": 1.486, "O256": 1.633, "Si109": 2.285, "Si5": 2.31}, "iao_charge": 0.6, "Si 2p shift, eV": {"HSE06": 0.21, "r²SCAN": 0.28, "PBEsol": 0.19}, "parts_of_PBEsol's_shift_eV": {"initial_state": -0.35, "final_state": 0.54}, "change_eV": {"HSE06": -0.83, "r²SCAN": -0.76, "PBEsol": -0.71}, "parts_of_PBEsol's_change_eV": {"initial_state": -1.02, "final_state": 0.31}}, {"atom": "Si5", "which": "1.7 Å from the defect's centre", "place": "1.2 Å into the Si from interface 1", "bonds_angstrom": {"O226": 1.652, "Si120": 2.31, "Si111": 2.368, "Si128": 2.382}, "iao_charge": 0.53, "Si 2p shift, eV": {"HSE06": 0.46, "r²SCAN": 0.49, "PBEsol": 0.43}, "parts_of_PBEsol's_shift_eV": {"initial_state": 0.08, "final_state": 0.35}, "change_eV": {"HSE06": -1.26, "r²SCAN": -1.25, "PBEsol": -1.11}, "parts_of_PBEsol's_change_eV": {"initial_state": -0.82, "final_state": -0.29}}, {"atom": "Si128", "which": "2.5 Å from the defect's centre", "place": "1.4 Å into the Si from interface 1", "bonds_angstrom": {"Si131": 2.318, "Si114": 2.326, "Si119": 2.35, "Si5": 2.382}, "iao_charge": -0.15, "Si 2p shift, eV": {"HSE06": -0.6, "r²SCAN": -0.58, "PBEsol": -0.53}, "parts_of_PBEsol's_shift_eV": {"initial_state": -0.65, "final_state": 0.12}, "change_eV": {"HSE06": -1.22, "r²SCAN": -1.23, "PBEsol": -1.08}, "parts_of_PBEsol's_change_eV": {"initial_state": -0.82, "final_state": -0.26}}, {"atom": "O226", "which": "2.3 Å from the defect's centre", "place": "0.3 Å into the amorphous SiO₂ from interface 1", "bonds_angstrom": {"Si153": 1.609, "Si5": 1.652}, "bond_angles_degrees": [137], "iao_charge": -0.9, "O 1s shift, eV": {"HSE06": -1.28, "r²SCAN": -1.27, "PBEsol": -1.21}, "parts_of_PBEsol's_shift_eV": {"initial_state": -0.26, "final_state": -0.95}, "change_eV": {"PBEsol": -0.36}, "parts_of_PBEsol's_change_eV": {"initial_state": -0.18, "final_state": -0.18}}], "near_atoms_angstrom": {"H258": [-1.53, 0.06, -0.23], "Si120": [-0.67, 0.8, -1.19], "Si5": [1.38, 1.03, -0.16], "O226": [1.02, 1.57, 1.36], "Si128": [2.16, -1.21, -0.35], "Si119": [0.43, -2.29, -1.52], "O256": [-1.3, 2.28, -1.48], "Si109": [-0.25, -0.58, -2.96], "O215": [-1.54, 2.03, 1.92], "O183": [-1.42, -2.59, 1.32], "Si153": [-0.03, 2.58, 2.05], "Si166": [-1.24, -3.29, -0.18], "Si111": [2.88, 2.43, -1.34], "Si131": [3.04, -2.73, 1.16], "O191": [2.1, -2.91, 2.48], "Si133": [-3.1, 2.55, 1.96], "Si114": [4.04, -0.95, -1.69], "Si115": [-4.29, 0.34, -1.3], "O234": [-4.14, 1.31, 2.21]}, "PBEsol's initial-state changes of the near atoms' lines, with no hole, eV": {"Si120 2p": -1.02, "Si5 2p": -0.82, "O226 1s": -0.18, "Si128 2p": -0.82, "Si119 2p": -0.22, "O256 1s": -0.57, "Si109 2p": -0.52, "O215 1s": -0.27, "O183 1s": -0.26, "Si153 2p": -0.15, "Si166 2p": -0.29, "Si111 2p": -0.35, "Si131 2p": -0.12, "O191 1s": -0.25, "Si133 2p": -0.27, "Si114 2p": -0.46, "Si115 2p": -1.93, "O234 1s": -0.3}}], "agreement_of_the_functionals_on_the_changes": {"margin": 0.1, "all methods": {"on_each_atom's_sign": {"agree": 10, "disagree": 0, "too_close_to_tell": 1}, "on_each_pair's_order": {"agree": 48, "disagree": 0, "too_close_to_tell": 7}}, "r²SCAN against HSE06": {"on_each_atom's_sign": {"agree": 10, "disagree": 0, "too_close_to_tell": 1}, "on_each_pair's_order": {"agree": 48, "disagree": 0, "too_close_to_tell": 7}, "mean_difference": -0.0173, "mean_absolute_difference_as_percent_of_the_mean_size": 6.2, "mean_absolute_difference_in_changes_between_atoms_as_percent_of_their_mean_size": 8.1}, "PBEsol against HSE06": {"on_each_atom's_sign": {"agree": 10, "disagree": 0, "too_close_to_tell": 1}, "on_each_pair's_order": {"agree": 48, "disagree": 0, "too_close_to_tell": 7}, "mean_difference": 0.0118, "mean_absolute_difference_as_percent_of_the_mean_size": 15.1, "mean_absolute_difference_in_changes_between_atoms_as_percent_of_their_mean_size": 17.7}}, "median minutes for one hole on 32 CPUs, with each functional starting from the last one's orbitals": {"PBEsol": 4.5, "r²SCAN": 5.4, "HSE06": 22.2}, "run_times": ["single points of the ground state in VASP, in PBEsol, then r²SCAN, then HSE06, 4 runs (257 atoms): 2,133 to 4,621 s each on 32 vCPUs (AMD EPYC).", "single points with a core hole in VASP, in PBEsol, then r²SCAN, then HSE06, 22 runs (257 atoms): 1,161 to 3,499 s each on 32 vCPUs (AMD EPYC, Intel Xeon).", "single points with a core hole in VASP, in PBEsol, then r²SCAN (257 atoms): 714 s on 32 vCPUs (AMD EPYC)."]}